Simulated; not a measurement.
{"formula": "Ca2Ir4Ge3Sb", "space_group": "P-4m2", "property": "electric field gradients and quadrupole couplings", "method": {"name": "r²SCAN", "program": "dft", "known_error": "These runs use's own PAW data, which differ from the ground state's."}, "notes": ["The gradients are for atoms at rest. Vzz is the tensor's principal value of largest size. A coupling is the size of eQVzz/h, for the isotope's tabulated quadrupole moment Q (Stone, IAEA, INDC(NDS)-0833, 2021). A site's number counts its element's sites in the structure's order.", "Spin–orbit coupling is left out, which can move the gradients at and beside Ir and Sb. In our tests it moved some heavy elements' by next to nothing, and Bi's in Bi₂Se₃ by over half."], "caution": "Some of these results are doubtful; see the notes after them.", "structure": {"cell": {"a": 4.266, "c": 10.318}, "sites": [["Ca", "2g", 0, 0.5, 0.2394], ["Ir", "1a", 0, 0, 0], ["Ir", "1b", 0.5, 0.5, 0], ["Ir", "2g", 0, 0.5, 0.6367], ["Ge", "1c", 0.5, 0.5, 0.5], ["Ge", "2g", 0, 0.5, 0.8746], ["Sb", "1d", 0, 0, 0.5]], "relaxed_in": "r²SCAN", "starting_structure": "a calculated one from the Alexandria database"}, "values": {"sites": {"Ca": {"Vzz_1e21_V_per_m2": 0.93, "asymmetry": 0.14, "isotope": "43Ca", "quadrupole_coupling_size_MHz": 0.914, "highest_NQR_line_MHz": 0.196}, "Ir1": {"Vzz_1e21_V_per_m2": 12.3, "asymmetry": 0.0, "Vzz_axis": "along c", "isotope": "191Ir", "quadrupole_coupling_size_MHz": 242, "highest_NQR_line_MHz": 121}, "Ir2": {"Vzz_1e21_V_per_m2": 13.0, "asymmetry": 0.0, "Vzz_axis": "along c", "isotope": "191Ir", "quadrupole_coupling_size_MHz": 257, "highest_NQR_line_MHz": 128}, "Ir3": {"Vzz_1e21_V_per_m2": -15.7, "asymmetry": 0.69, "Vzz_axis": "along c (towards a neighbouring Ge)", "isotope": "191Ir", "quadrupole_coupling_size_MHz": 310, "highest_NQR_line_MHz": 167}, "Ge1": {"Vzz_1e21_V_per_m2": -6.79, "asymmetry": 0.0, "isotope": "73Ge", "quadrupole_coupling_size_MHz": 32.2, "highest_NQR_line_MHz": 5.36}, "Ge2": {"Vzz_1e21_V_per_m2": -6.17, "asymmetry": 0.02, "isotope": "73Ge", "quadrupole_coupling_size_MHz": 29.2, "highest_NQR_line_MHz": 4.87}, "Sb": {"Vzz_1e21_V_per_m2": -13.4, "asymmetry": 0.0, "isotope": "121Sb", "quadrupole_coupling_size_MHz": 176, "highest_NQR_line_MHz": 52.9}}}, "ground_state": {"method": "r²SCAN", "program": "dft", "energy_above_hull_meV_per_atom": 71, "magnetic_order": "none"}, "notes_on_the_results": {"notes": ["By Löwdin's projections in the DFT code, Ir1's d orbitals hold 8.14 electrons, and dxy + dx²−y² − (dxz + dyz)/2 − dz² is −0.27, with z along the axis of Vzz; Ir2's d orbitals hold 8.14 electrons, and dxy + dx²−y² − (dxz + dyz)/2 − dz² is −0.27, with z along the axis of Vzz; Ir3's d orbitals hold 8.23 electrons, and dxy + dx²−y² − (dxz + dyz)/2 − dz² is −0.02, with z along the axis of Vzz. These counts move charge from anions to cations, so they compare only between sites with like neighbours, and to about 0.03 electron. A positive imbalance makes Vzz more positive, but uneven p orbitals, which aren't counted, often outweigh it.", "The gradient at Ir1, Ir2 and Ir3 is less sure than the known error says.", "At Ca, Ge1, Ge2 and Sb, a coarser mesh of k-points may change the gradient by up to a quarter, or by 0.04 × 10²¹ V/m² where it is small."]}, "run_times": {"this_property": ["r²SCAN single point with electric field gradients (10 atoms, 2,250 k-points): 1.7 min on 4 vCPUs (Intel Xeon).", "r²SCAN single point with electric field gradients on a coarser k-mesh as a check (10 atoms, 968 k-points): 1.9 min on 4 vCPUs (Intel Xeon).", "r²SCAN single point (10 atoms, 486 k-points): 40 s on 4 vCPUs (AMD EPYC).", "Together these used 17 vCPU-minutes."]}}